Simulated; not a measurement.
{"formula": "AcCrTeO6", "space_group": "P312", "property": "electric field gradients and quadrupole couplings", "method": {"name": "r²SCAN+U (U = 1 eV on Cr)", "program": "dft", "known_error": "In our tests on 74 crystals, none a known magnet or with a U, 83 quadrupole couplings lay typically 10% from the measured ones, but small ones can be far off, and in four salts with nearly degenerate d orbitals Fe's Mössbauer splittings were mostly 1.6 to 3 times too large."}, "notes": ["The gradients are for atoms at rest. Vzz is the tensor's principal value of largest size. A coupling is the size of eQVzz/h, for the isotope's tabulated quadrupole moment Q (Stone, IAEA, INDC(NDS)-0833, 2021).", "Spin–orbit coupling is left out, which can move the gradients at and beside Te. In our tests it moved some heavy elements' by next to nothing, and Bi's in Bi₂Se₃ by over half.", "We haven't compared a gradient at Ac with measurement, so the known error doesn't cover it.", "The gradients are those of the magnetic state, whose order, uneven filling of the orbitals or slight distortion can give a site a gradient or an asymmetry that the structure's symmetry forbids. Where it makes a site's atoms differ, the largest is given. An NQR line leaves out the hyperfine field of that order, which would split it.", "The remaining notes are on the crystal's structure and ground state.", "In our tests on oxides, the gap in r²SCAN with a U missed measured ones by 0.5 eV on average, and was about as often too wide as too narrow.", "r²SCAN+U can choose the wrong magnetic order, or give one to a crystal that really has none."], "values": {"sites": {"Cr": {"Vzz_1e21_V_per_m2": 1.1, "asymmetry": 0.02, "isotope": "53Cr", "quadrupole_coupling_size_MHz": 3.99, "highest_NQR_line_MHz": 2.0}, "Ac": {"Vzz_1e21_V_per_m2": -29.9, "asymmetry": 0.0}, "Te": {"Vzz_1e21_V_per_m2": 2.49, "asymmetry": 0.05}, "O": {"Vzz_1e21_V_per_m2": 9.57, "asymmetry": 0.51, "Vzz_axis": "towards a neighbouring Te", "isotope": "17O", "quadrupole_coupling_size_MHz": 5.93, "highest_NQR_line_MHz": 1.7}}}, "structure": {"cell": {"a": 5.202, "c": 5.389}, "sites": [["Cr", "1a", 0, 0, 0], ["Ac", "1d", "1/3", "2/3", 0.5], ["Te", "1e", "2/3", "1/3", 0], ["O", "6l", 0.3423, 0.0478, 0.798]], "relaxed_in": "r²SCAN+U (U = 1 eV on Cr)", "starting_structure": "a calculated one from the Alexandria database"}, "ground_state": {"method": "r²SCAN+U", "program": "dft", "energy_above_hull_meV_per_atom": 0, "magnetic_order": "antiferromagnetic"}, "notes_on_the_results": {"notes": ["By Löwdin's projections, O's p orbital along the axis of Vzz holds 1.51 electrons, and the two across it 1.76 each on average. These counts move charge from anions to cations, so they compare only between sites with like neighbours, and to about 0.03 electron. In our tests such counts followed large changes of a gradient, but not always those of about 10%."]}, "run_times": {"this_property": ["r²SCAN+U single point with electric field gradients (18 atoms, 168 k-points, spin-polarised): 42 s on 16 vCPUs (AMD EPYC).", "r²SCAN+U single point (18 atoms, 168 k-points, spin-polarised): 2.5 min on 16 vCPUs (Intel Xeon).", "Together these used 52 vCPU-minutes."]}}